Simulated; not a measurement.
{"formula": "Ba6SbB3S12", "space_group": "P2_1/c", "property": "relaxed structure and ground state", "method": {"name": "PBE+D3", "program": "dft", "in_general": "The crystal is relaxed with density functional theory in a plane-wave PAW code, using PBE+D3, with spin. That is PBE, a GGA functional, with the D3(BJ) correction for dispersion forces. DFT starts from a learned potential's guess (PET-MAD or PET-OMat) where that lies near the starting structure, and from the starting structure too where the guess goes far. A few collinear magnetic orders are tried wherever a moment survives, and the relaxation keeps the starting symmetry unless such an order lowers it. All this is at 0 K, for perfectly ordered crystals, without zero-point energy, spin–orbit coupling or a Hubbard U."}, "values": {"volume_Å3_per_atom": 24.94, "density_g_per_cm3": 4.13, "formation_energy_eV_per_atom": -1.493, "band_gap_eV": 2.49, "least_direct_gap_eV": 2.5, "magnetic_order": "none"}, "structure": {"cell": {"a": 12.838, "b": 20.983, "c": 8.314, "beta": 101.52}, "sites": [["Ba", "4e", 0.0126, 0.1589, 0.3725], ["Ba", "4e", 0.1083, 0.6317, 0.6591], ["Ba", "4e", 0.2645, 0.0829, 0.0606], ["Ba", "4e", 0.2698, 0.0133, 0.5515], ["Ba", "4e", 0.3676, 0.6375, 0.4064], ["Ba", "4e", 0.4847, 0.667, 0.9717], ["Sb", "4e", 0.2613, 0.2509, 0.2375], ["B", "4e", 0.0571, 0.0058, 0.7695], ["B", "4e", 0.2348, 0.7197, 0.0289], ["B", "4e", 0.4711, 0.5319, 0.7337], ["S", "4e", 0.079, 0.0194, 0.24], ["S", "4e", 0.0935, 0.0858, 0.7115], ["S", "4e", 0.1126, 0.205, 0.034], ["S", "4e", 0.1295, 0.7388, 0.3939], ["S", "4e", 0.1662, 0.5481, 0.349], ["S", "4e", 0.2288, 0.6335, 0.0332], ["S", "4e", 0.264, 0.1546, 0.4215], ["S", "4e", 0.3354, 0.5569, 0.7316], ["S", "4e", 0.3445, 0.7399, 0.662], ["S", "4e", 0.4102, 0.2062, 0.1243], ["S", "4e", 0.4342, 0.4101, 0.3154], ["S", "4e", 0.4937, 0.5495, 0.2052]], "relaxed_in": "PBE+D3", "starting_structure": "a measured one from the Crystallography Open Database", "before_relaxation": {"space_group": "P2_1/c", "cell": {"a": 12.925, "b": 21.139, "c": 8.419, "beta": 101.74}, "sites": [["Ba", "4e", 0.0126, 0.159, 0.3737], ["Ba", "4e", 0.1091, 0.6313, 0.6559], ["Ba", "4e", 0.2638, 0.0829, 0.0563], ["Ba", "4e", 0.2687, 0.0124, 0.5466], ["Ba", "4e", 0.3694, 0.6373, 0.403], ["Ba", "4e", 0.4865, 0.667, 0.9672], ["Sb", "4e", 0.2602, 0.2471, 0.2368], ["B", "4e", 0.0562, 0.0051, 0.7679], ["B", "4e", 0.2359, 0.7206, 0.0245], ["B", "4e", 0.4715, 0.5309, 0.734], ["S", "4e", 0.0785, 0.0196, 0.2357], ["S", "4e", 0.0914, 0.0843, 0.7092], ["S", "4e", 0.1116, 0.2049, 0.0375], ["S", "4e", 0.1332, 0.7378, 0.3924], ["S", "4e", 0.1647, 0.5492, 0.3426], ["S", "4e", 0.2311, 0.6351, 0.0287], ["S", "4e", 0.2633, 0.1532, 0.4149], ["S", "4e", 0.3364, 0.5559, 0.7263], ["S", "4e", 0.3461, 0.7396, 0.6566], ["S", "4e", 0.4083, 0.2063, 0.1268], ["S", "4e", 0.4335, 0.4127, 0.3144], ["S", "4e", 0.4939, 0.5497, 0.2012]]}}, "measured": ["The calculation began from the structure of COD 4342932 (Li et al., Inorganic Chemistry, 2015, doi:10.1021/acs.inorgchem.5b00189)."], "notes_on_the_results": {"notes": ["Relaxed Ba₆SbB₃S₁₂: space group P2_1/c, 88 atoms in the primitive cell, 24.94 Å³ per atom, 4.13 g/cm³", "Neighbours: Ba1 has 9 S at 3.07 to 3.62 Å. Ba2 has 9 S (8 at 3.15 to 3.34 and 1 at 3.78 Å) [1 more S at 4.38 Å]. Ba3 and Ba6 have 9 S at 3.13 to 3.50 Å. Ba4 has 8 S at 3.12 to 3.30 Å. Ba5 has 9 S (8 at 3.08 to 3.29 and 1 at 3.71 Å). Sb has 4 S (2 at 2.48, 1 at 2.53 and 1 at 3.30 Å) [SbS₃ trigonal pyramid; 2 more S at 3.51 to 3.53 Å]. B1, B2 and B3 have 3 S at 1.80 to 1.83 Å. S1, S2, S11 and S12 have 1 B at 1.81 to 1.83 Å and 4 Ba at 3.13 to 3.39 Å. S3 and S10 have 1 Sb at 2.48 Å and 4 Ba at 3.16 to 3.46 Å. S4, S5, S6 and S8 have 1 B at 1.80 to 1.82 Å and 5 Ba at 3.07 to 3.71 Å. S7 has 2 Sb at 2.53 and 3.30 Å and 4 Ba at 3.15 to 3.36 Å. S9 has 1 B at 1.82 Å and 5 Ba (4 at 3.08 to 3.27 and 1 at 3.78 Å). The shortest Ba–B distance is 3.44 Å and Ba–Sb 3.82 Å.", "Formation energy: −1.493 eV per atom, from bcc Ba (space group Im-3m), rhombohedral Sb (space group R-3m), α-rhombohedral B (space group R-3m) and orthorhombic S₈ (space group Fddd).", "Magnetism: no moments survive from a start with parallel spins.", "Band gap (PBE+D3): 2.49 eV, indirect, from a point near k = (0.21, 0, −0.38) to a point near k = (0.13, 0, −0.12). At their nearest, the two edges' k-points lie 0.19 Å⁻¹ apart. The least direct gap is 2.50 eV, at a point near k = (0.15, 0, −0.16). Here k is in the reciprocal axes of the conventional cell."]}, "run_times": {"this_calculation": ["The learned potential PET-MAD, first guess at the structure, which DFT may not use (88 atoms): 20 s on 4 vCPUs (AMD EPYC).", "PBE+D3 single point, 2 runs (88 atoms): 41 s (6 k-points, spin-polarised) and 44 s (24 k-points) on 16 vCPUs (Intel Xeon).", "PBE+D3 relaxation (88 atoms, 6 k-points, 7 steps): 44 s on 16 vCPUs (AMD EPYC).", "PBE+D3 single point with band energies, 3 runs (88 atoms, 6 k-points): from 61 s (bands at 27 k-points) to 1.9 min (bands at 35 k-points) on 16 vCPUs (AMD EPYC), summing to 4.5 min.", "s-dftd3, D3 dispersion energies at several volumes (88 atoms): 2 s on 4 vCPUs (AMD EPYC).", "Together these used 1.8 vCPU-hours."]}}